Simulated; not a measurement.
{"formula": "Ba3GeO5", "space_group": "R3m", "property": "elastic stiffness", "method": {"name": "r²SCAN, from the stresses under small strains with the atoms relaxed, at 0 K", "program": "dft", "known_error": "In our tests of r²SCAN on semiconductors and insulators without moments, the bulk modulus was typically 6% from the measured one (167 crystals), and the shear modulus 4%, mostly too high (57)."}, "notes": ["The remaining notes are on the crystal's structure and ground state.", "The gap in r²SCAN is typically 20 to 30% too narrow, by our tests."], "caution": "Some of these results are doubtful; see the notes after them.", "values": {"bulk_modulus_GPa": null, "shear_modulus_GPa": null, "young_modulus_GPa": null, "poisson_ratio": null, "elastically_stable": null, "elastic_constants_GPa": null, "density_g_per_cm3": 5.39}, "measured": ["Measured on Ba3GeO5 (tetragonal): density 5.79 g/cm³."], "structure": {"cell": {"a": 7.975, "c": 28.396}, "sites": [["Ba", "9b", 0.1567, 0.8433, 0], ["Ba", "9b", 0.1659, 0.8341, 0.7772], ["Ba", "9b", 0.1767, 0.8233, 0.5548], ["Ge", "3a", 0, 0, 0.2215], ["Ge", "3a", 0, 0, 0.4404], ["Ge", "3a", 0, 0, 0.6611], ["O", "3a", 0, 0, 0.0562], ["O", "3a", 0, 0, 0.1595], ["O", "3a", 0, 0, 0.3779], ["O", "3a", 0, 0, 0.5987], ["O", "3a", 0, 0, 0.8291], ["O", "3a", 0, 0, 0.9431], ["O", "9b", 0.1204, 0.8796, 0.6822], ["O", "9b", 0.1209, 0.8791, 0.4611], ["O", "9b", 0.2121, 0.7879, 0.9079]], "relaxed_in": "r²SCAN", "starting_structure": "a calculated one from the Alexandria database"}, "ground_state": {"method": "r²SCAN", "program": "dft", "energy_above_hull_meV_per_atom": 51, "magnetic_order": "none"}, "notes_on_the_results": {"notes": ["A strain of about 1% moves atoms by up to 0.53 Å, too far for the stresses to be taken as linear in it, so there are no reliable elastic constants. The crystal is very soft along that motion, or unstable. Atoms of the site O2, counting that element's sites in the structure's order, move furthest, one of them roughly along [120], under the strain ε₃ = −1%, ε₄ = +1.5% (x along a and y in the plane of a and b).", "A linear fit to the stresses all the same gives, in GPa, C₁₁ = 91.4, C₁₂ = 37.3, C₁₃ = 16.5, C₃₃ = 81.5, C₄₄ = 9.8, C₁₄ = −0.2 (atoms relaxed under strains of about 1%, x along a and y in the plane of a and b). Hill's mean of those gives a bulk modulus of 44.5 GPa and a shear modulus of 19.3 GPa. These numbers may be far off, and don't count as results.", "The remaining notes are on the crystal's structure and ground state.", "The crystal lies 51 meV per atom above another structure of this formula, one from the Materials Project in space group P4/ncc."]}, "run_times": {"this_property": ["r²SCAN relaxation in a fixed cell for the elastic constants, 4 runs (27 atoms, 49 k-points): from 61 s (8 steps) to 2.2 min (9 steps) on 16 vCPUs, summing to 5.3 min."]}}